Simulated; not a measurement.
{"formula": "UGeTe4", "space_group": "Cmc2_1", "property": "orbital make-up of the electronic states", "method": {"name": "r²SCAN+rVV10, with Löwdin's projections of the states", "program": "our DFT code", "known_error": "In our tests on 61 crystals, our DFT code and VASP agreed within 0.05 eV on a centre and 1 point on a share nine times in ten, but another choice of orbitals often changes a share by 10 to 60% of itself, and typically moves a centre by 0.1 eV, or by 0.3 for an early metal's d and 0.7 for a metal's p."}, "notes": ["Our DFT code projects the states on free atoms' orbitals, made orthogonal by Löwdin's method, and our own script averages over energy, so counts and shares are approximate.", "A shell's centre is the mean energy of the middle 80% of its filled states, over all its element's atoms, and its marks are the means around their 10% and 90% points. Its count includes its share of the bonds, so a formally empty shell has one too.", "Energies are from the valence-band top, and states are counted down to −12 eV, or −17 for U 6d, Ge 4s, Ge 4p, Te 5s and Te 5p. A shell may have gaps between its marks, so its centre is a mean and needn't be a level. Weight in a distant band can pull a mark far out, and the centre too.", "In reality the 5f states of U are much changed by spin–orbit coupling and by correlation, which are left out, so their figures are only a rough guide.", "The shares of the highest filled and the lowest empty state are means over any states that are degenerate with them. Those within 0.3 eV can differ, since a flatter band nearby can outweigh that state.", "The rest of the states lies in shells that aren't named, such as most elements' outer s, or in no orbital, as between the atoms. Most metals' empty p shells aren't projected on, so their neighbours' counts and shares take in part of that weight.", "The d shell of U is wide enough to take in part of the neighbours' states, so its weight in the filled states can be too high.", "These states are calculated without spin–orbit coupling, which would split Te 5p, and could mix or swap the make-up of the band edges.", "The remaining notes are on the crystal's structure and ground state.", "A partly filled 5f shell has several states in r²SCAN, and a calculation can end in one that is up to 0.1 eV per atom above the lowest, with another gap and another ranking of the magnetic orders.", "The ground state's moments on uranium are the spins alone, without the orbital moments that spin–orbit coupling brings. The real moments on uranium, and their order, may be quite different, or they may vanish.", "With moments on an open 5f shell, the gap in r²SCAN+rVV10 was typically one to two thirds of HSE06's in our tests, both without spin–orbit coupling, which may narrow them.", "With spin–orbit coupling a gap in r²SCAN+rVV10 is usually too narrow, so it needn't be nearer the real one than the gap without.", "r²SCAN+rVV10 can choose the wrong magnetic order, or give one to a crystal that really has none."], "values": {"filled_shells": {"U 6d": {"electrons_per_atom": 2.7, "centre_eV": null, "lower_mark_eV": null, "upper_mark_eV": -0.9}, "U 5f": {"electrons_per_atom": 2.9, "centre_eV": -0.59, "lower_mark_eV": -1.9, "upper_mark_eV": -0.1}, "Ge 4s": {"electrons_per_atom": 1.6, "centre_eV": -7.89, "lower_mark_eV": -11.8, "upper_mark_eV": -2.9}, "Ge 4p": {"electrons_per_atom": 2.3, "centre_eV": null, "lower_mark_eV": null, "upper_mark_eV": -1.1}, "Te 5s": {"electrons_per_atom": 1.8, "centre_eV": -10.79, "lower_mark_eV": -12.3, "upper_mark_eV": -6.8}, "Te 5p": {"electrons_per_atom": 4.1, "centre_eV": -2.38, "lower_mark_eV": -4.7, "upper_mark_eV": -0.9}}, "shares_within_0.3_eV_of_the_valence_band_top_percent": {"U 5f": 75, "Te 5p": 18, "U 6d": 4, "Ge 4p": 2, "Ge 4s": 1, "the rest": 1}, "shares_within_0.3_eV_of_the_conduction_band_bottom_percent": {"U 5f": 77, "Te 5p": 13, "U 6d": 5, "Ge 4p": 3, "the rest": 1}, "shares_of_the_highest_filled_state_percent": {"U 5f": 84, "Te 5p": 13, "Ge 4p": 2, "U 6d": 1, "the rest": 1}, "shares_of_the_lowest_empty_state_percent": {"U 5f": 74, "Te 5p": 15, "U 6d": 4, "Ge 4p": 4, "the rest": 2}}, "structure": {"cell": {"a": 4.145, "b": 16.379, "c": 11.432}, "sites": [["U", "4a", 0, 0.1556, 0], ["Ge", "4a", 0, 0.2749, 0.2147], ["Te", "4a", 0, 0.1168, 0.733], ["Te", "4a", 0, 0.2112, 0.4317], ["Te", "4a", 0, 0.4029, 0.6894], ["Te", "4a", 0, 0.486, 0.4799]], "relaxed_in": "r²SCAN+rVV10", "starting_structure": "a calculated one from the Alexandria database"}, "ground_state": {"method": "r²SCAN+rVV10", "program": "our DFT code", "energy_above_hull_meV_per_atom": 31, "magnetic_order": "antiferromagnetic"}, "notes_on_the_results": {"notes": ["Part of U 6d lies far down, among the s bands, which pull its lower mark down to −10.8 eV, and can pull its centre too, which comes out at −3.30 eV, so neither is given as a value.", "Part of Ge 4p lies far down, among the s bands, which pull its lower mark down to −9.6 eV, and can pull its centre too, which comes out at −3.37 eV, so neither is given as a value."]}, "run_times": {"this_property": ["Our DFT code, r²SCAN+rVV10 single point with density of states (24 atoms, 63 k-points, 280-point k-mesh for the density of states, spin-polarised): 20 min on 16 vCPUs (Intel Xeon)."]}}